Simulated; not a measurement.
{"formula": "Zr2FePdCu2In2", "space_group": "P-4m2", "property": "relaxed structure and formation energy", "method": {"name": "r²SCAN", "program": "dft", "known_error": "On magnetic metals in our tests, it missed measured formation enthalpies by 0.08 eV per atom and volumes by 2% on average. Its competing phases and elements may have used any of our builds. Put on one zero, their energies agreed within 0.13 meV per atom in nine of ten, but about one magnetic run in fifty ended in another state."}, "notes": ["A learned potential took the relaxation's first steps, and DFT finished it. No distortion of lower symmetry was looked for, except any that an order of spins or orbitals brings, so the crystal may be unstable against one.", "The hull is built from a list of measured and predicted phases of these elements, in the same method. Most of those were relaxed by a learned potential and then loosely by DFT, which in a few left the potential's cell as it was.", "In our tests the cohesive energies of 22 transition metals missed by 0.4 eV per atom on average, and a compound carries its elements' errors in proportion.", "The states at the Fermi level are averaged over about 0.1 eV.", "A label such as Cu1 counts that element's sites, in the structure's order.", "Our list of phases has no other structure of this formula, so none was compared.", "r²SCAN puts the magnetic metals Cr, Fe and Co too low in energy beside many of their compounds, so one that has been made can seem unstable, most of all where that element is among its competing phases. In our tests, the formation energies of CoSb, Co₂P, Zr₂Co, HfCo₂, FeGe, FeSi and Cr₃Si lay about 0.1 to 0.2 eV per atom above measured ones, but those of Pt's alloys with Cr or Fe (CrPt₃, FePt, FePt₃ and Fe₃Pt) lay about as far below.", "r²SCAN can give a metal moments that are too large, or that the real one lacks, and can choose the wrong order."], "structure": {"cell": {"a": 4.547, "c": 6.476}, "sites": [["Zr", "2g", 0, 0.5, 0.2474], ["Fe", "1a", 0, 0, 0], ["Pd", "1c", 0.5, 0.5, 0.5], ["Cu", "1b", 0.5, 0.5, 0], ["Cu", "1d", 0, 0, 0.5], ["In", "2g", 0, 0.5, 0.7592]], "relaxed_in": "r²SCAN", "before_relaxation": {"source": "a calculated one from the Open Quantum Materials Database", "space_group": "P-4m2", "cell": {"a": 4.575, "c": 6.51}, "sites": [["Zr", "2g", 0, 0.5, 0.2447], ["Fe", "1a", 0, 0, 0], ["Pd", "1c", 0.5, 0.5, 0.5], ["Cu", "1b", 0.5, 0.5, 0], ["Cu", "1d", 0, 0, 0.5], ["In", "2g", 0, 0.5, 0.7589]]}}, "values": {"formation_energy_eV_per_atom": -0.345, "energy_above_hull_meV_per_atom": 54, "cohesive_energy_eV_per_atom": 4.44, "band_gap_eV": 0.0, "states_at_fermi_level_per_eV_per_atom": 0.48, "unenhanced_sommerfeld_coefficient_mJ_per_K2_per_mol_of_atoms": 1.14, "density_g_per_cm3": 8.7, "volume_Å3_per_atom": 16.74, "magnetic_order": "antiferromagnetic", "kind_of_order_is_decided_in_this_method": true, "net_moment_μB_per_formula_unit": 0.0, "dimensions_of_bonding": 3, "is_polar": false, "nearest_neighbours_Å": {"Cu–In": 2.76, "Fe–In": 2.76, "Zr–Cu": 2.78, "Zr–Fe": 2.78, "Zr–Pd": 2.8}, "neighbours": {"Zr": "2 Fe at 2.78 Å, 4 Cu (2 at 2.78 and 2 at 2.80 Å), 2 Pd at 2.80 Å and 6 In (1 at 3.16, 4 at 3.22 and 1 at 3.31 Å)", "Fe": "4 In at 2.76 Å, 4 Zr at 2.78 Å and 6 Cu (4 at 3.22 and 2 at 3.24 Å)", "Pd": "4 Zr at 2.80 Å, 4 In at 2.83 Å and 6 Cu (4 at 3.22 and 2 at 3.24 Å)", "Cu1": "4 In at 2.76 Å, 4 Zr at 2.78 Å, 4 Fe at 3.22 Å and 2 Pd at 3.24 Å", "Cu2": "4 Zr at 2.80 Å, 4 In at 2.83 Å, 4 Pd at 3.22 Å and 2 Fe at 3.24 Å", "In": "2 Fe at 2.76 Å, 4 Cu (2 at 2.76 and 2 at 2.83 Å), 2 Pd at 2.83 Å and 6 Zr (1 at 3.16, 4 at 3.22 and 1 at 3.31 Å)"}, "lowest_mixture_of_other_formulas": [{"formula": "Zr2PdCu3In2", "space_group": "P-4m2", "share_of_atoms": 0.667, "formation_energy_eV_per_atom": -0.413, "structure_is_from": "OQMD"}, {"formula": "ZrPdIn", "space_group": "P-62c", "share_of_atoms": 0.125, "formation_energy_eV_per_atom": -0.683, "structure_is_from": "our own calculations"}, {"formula": "ZrFe5", "space_group": "F-43m", "share_of_atoms": 0.125, "formation_energy_eV_per_atom": -0.113, "structure_is_by_analogy": true}, {"formula": "ZrIn2", "space_group": "I4_1/amd", "share_of_atoms": 0.062, "formation_energy_eV_per_atom": -0.4, "structure_is_from": "the Materials Project"}, {"formula": "Fe", "share_of_atoms": 0.021}], "energy_above_that_mixture_meV_per_atom": 54}, "notes_on_the_results": {"notes": ["The formation energy is relative to ω-Zr (lower in r²SCAN than its usual form), ferromagnetic bcc Fe, fcc Pd (ferromagnetic in r²SCAN, unlike the real metal; the moments lower that metal by about 10 meV per Pd atom), fcc Cu and tetragonal In."]}, "run_times": {"relaxation_and_ground_state": ["The learned potential PET-OMat, first guess at the structure, which DFT may not use (8 atoms): 6 s on 4 vCPUs (AMD EPYC).", "r²SCAN single point, 10 runs: from 8 s (8 atoms, 64 k-points, spin-polarised) to 32 s (8 atoms, 640 k-points, spin-polarised) on 4 vCPUs, summing to 3.6 min.", "r²SCAN single point, 7 runs (16 atoms, spin-polarised): from 9 s (200 k-points, light settings) to 32 s (320 k-points) on 16 vCPUs (AMD EPYC), summing to 2.1 min.", "r²SCAN relaxation, 2 runs (spin-polarised): 13 s (8 atoms, 256 k-points, 5 steps) and 32 s (16 atoms, 320 k-points, 4 steps) on 16 vCPUs (AMD EPYC).", "r²SCAN single point (16 atoms, 320 k-points, spin-polarised): 97 s on 16 vCPUs (AMD EPYC).", "r²SCAN relaxation (16 atoms, 320 k-points, spin-polarised, 5 steps): 3.9 min on 16 vCPUs (AMD EPYC).", "r²SCAN single point with band energies (16 atoms, 320 k-points, bands at 97 k-points, spin-polarised): 38 s on 16 vCPUs (AMD EPYC).", "Together these used 2.6 vCPU-hours."]}}